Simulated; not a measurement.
{"formula": "HfMoO4", "space_group": "I4_1/amd", "property": "magnetocrystalline anisotropy and orbital moments", "method": {"name": "r²SCAN with spin–orbit coupling, in the projected form, by second variation, and then self-consistently", "program": "dft", "known_error": "Our tests hardly cover such a crystal, and so don't give its error. r²SCAN has no unique form for spins that can tilt. On 60 random magnets with small cells, in the DFT code but with older PAW data and coarser k-meshes, the spin–orbit part in its multicollinear form, which we trust less, differed from the projected form's by a median of 21%, and had the other sign for 6."}, "notes": ["These values belong to the calculated collinear order, which may well not be the real one, and another order would have others.", "The anisotropy field is 2K/M, the magnetic hardness is √(K/μ₀M²), and the bound on the energy product is for a coercivity as large as that field.", "With 4d and 5d ions we have set three insulators against measurements, whose sizes are uncertain by a factor of two or three. For SrRu₂O₆ and NaOsO₃ r²SCAN gave the measured easy axis, but a smaller size, by up to about five times, or fifteen with canting left out. For (NH₄)₂ReF₆, with rubidium standing in for its ammonium, it gave about twice the size that a powder's susceptibility suggests, and the other sign.", "The anisotropy is for 0 K, and includes the dipolar energy. We haven't tested the orbital moments against measurements.", "The remaining notes are on the crystal's structure and ground state.", "The gap in r²SCAN+U may be too narrow, but a U on Mo or W can also open a gap in a crystal that is really a metal.", "r²SCAN+U can choose the wrong magnetic order, or give one to a crystal that really has none."], "caution": "Some of these results are doubtful; see the notes after them.", "values": {"anisotropy_constant_MJ_per_m3": 0.27, "anisotropy_energy_meV_per_magnetic_atom": 0.11, "easy_axis": "c", "direction_is_clear_of_the_known_error": null, "anisotropy_field_T": 1.8, "magnetic_hardness_parameter": 1.57, "bound_on_the_energy_product_kJ_per_m3": 28, "spin_magnetisation_T": 0.37, "orbital_moments_μB": {"spins along c": {"Mo": -0.069, "O": 0.002}, "spins along a": {"Mo": -0.067, "O": 0.002}}}, "structure": {"origin_choice": 2, "cell": {"a": 5.002, "c": 10.005}, "sites": [["Hf", "4a", 0, 0.75, 0.125], ["Mo", "4b", 0, 0.25, 0.375], ["O", "16f", 0.2544, 0, 0]], "relaxed_in": "r²SCAN+U (U = 2.7 eV on Mo)", "starting_structure": "a calculated one from the Alexandria database"}, "ground_state": {"method": "r²SCAN+U", "program": "dft", "energy_above_hull_meV_per_atom": 50, "magnetic_order": "ferromagnetic"}, "notes_on_the_results": {"notes": ["These values may be far off, even in sign, since it is an insulator whose Mo has 2 of one spin's d orbitals, and none of the other's, over 80% full.", "Spin–orbit coupling is added to the collinear state by second variation, and then self-consistently. In r²SCAN the spin moments within atomic spheres are Mo 1.28 μB. This calculation leaves out the U, so its moments and gap differ from the ground state's. Without spin–orbit coupling, and on a rough k-mesh, the gap is about 1.9 eV. With the coupling, the narrowest in the self-consistent runs is 1.86 eV.", "The easy axis comes out as c. Spins at right angles to it, along a, cost 0.106 meV per magnetic atom more, so K = 0.272 MJ/m³, to within about 0.002 from the k-points and their smearing. In our tests on insulators semilocal functionals have missed by as much as this K, so which direction is easiest is in some doubt.", "In meV per magnetic atom, the energy along a less that along c is made of +0.104 from spin–orbit coupling in second variation, −0.001 from making it self-consistent and +0.004 from the dipolar fields between the atoms (without a sample's shape). Half the change in each element's spin–orbit energy is Hf −0.040, Mo +0.147, O +0.002. That splits what two elements cause together equally between them, and would add up to the first part if second order were exact.", "Orbital moments are means over a site's atoms, projected on orthogonalised (Löwdin) atomic orbitals, in second variation, and positive where parallel to the atom's spin.", "The dipolar part is summed over the spin density of the run without spin–orbit coupling. It leaves out each atom's field on itself, taking an atom to be all the points that lie nearest to it. With touching spheres as the atoms, it would be +0.003 meV per magnetic atom, in place of +0.004.", "In its projected form, r²SCAN sees the spin density only along the direction that is being tested, so a tilt of the spins away from that direction has no exchange field.", "The finest k-mesh has 600 points, with a smearing of 0.05 eV. The directions are compared by their free energies at that smearing. The PAW data and the cutoff, of 594 eV, are the defaults of the DFT code.", "The remaining notes are on the crystal's structure and ground state.", "The gap depends on the magnetic order: on the k-points of the final runs in r²SCAN+U, an order with opposed spins at +1.9 meV per Mo has a gap about 0.4 eV wider than the given order's."]}, "run_times": {"this_property": ["r²SCAN single point (12 atoms, 75 k-points, spin-polarised): 12 s on 8 vCPUs (Intel Xeon).", "NumPy and SciPy, dipolar sum over the spin density: 7 s on 8 vCPUs (Intel Xeon).", "r²SCAN single point with force-theorem magnetic anisotropy, continued from the converged state (12 atoms, 75 k-points, 600-point k-mesh for the non-self-consistent bands, spin-polarised): 56 s on 8 vCPUs (Intel Xeon).", "r²SCAN+SOC single point, 2 runs (12 atoms, 600 k-points, non-collinear): 66 s to 2.1 min each on 8 vCPUs (Intel Xeon).", "Together these used 35 vCPU-minutes."]}}